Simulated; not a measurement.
{"material": "TaRh₃ on AlGaN₂(000-1)", "family": "contacts to nitride semiconductors", "design": {"semiconductor": "AlGaN2", "face": "(000-1)", "contact": "TaRh3"}, "name": "TaRh₃ on AlGaN₂(000-1)", "semiconductor": "AlGaN2", "semiconductor_face": "(000-1)", "contact": "TaRh3", "contact_structure": "relaxed from COD 1537859", "contact_space_group": "Pm-3m", "spin": "none, so any magnetic order is left out", "terminating_element": null, "segregated_element": null, "method": "Periodic cells of alternating semiconductor and contact, each with two interfaces and its own orientation of the contact, which takes the strain. The learned potential PET-MAD chose each cell's endings and arrangement. Our DFT code then relaxed all but the semiconductor's middle in r²SCAN (PAW, 480 eV). A barrier joins r²SCAN's Fermi level to the bulk's HSE06 band edges through the electrostatic potential in that middle, with spin–orbit coupling in the valence edge. It is the named face's, and the interface energy is the mean of that face's and the opposite one's. The interface energy is against the bulk semiconductor and the strained contact, whose strain energy is the learned potential's, at the chemical potentials given, which are in the middle of any range that is left free, and against the pure element for any added atoms. That with no reservoir has each cell at the potentials that favour it least, of those that the two crystals allow with the difference between the two mixed elements held as given. A relaxation has settled once its forces are under 0.12 eV/Å and the next step promises under 0.03 eV, or once they are under 0.35 eV/Å and two steps have gained under 0.03 eV.", "check_against_measurements": {"summary": "This method failed its comparison with measurements on such contacts. Against published electron barriers of 13 contacts on GaN and AlN, it was 1.16 eV off (root mean square), though studies of n-type and p-type layers differ by more than that among themselves. Within one study, the difference between two contacts was 1.00 eV off, which is worse than the 0.42 eV of predicting none. AlGaN₂, BN, most compounds and interface energies are unchecked. That comparison came before the search was made to favour stoichiometric faces, and a rerun of most of its cases was still worse than predicting none. The calculated gaps of GaN and AlN are 3.15 and 5.61 eV, against a measured 3.43 (Liu et al., MRS Proceedings) and 6.02 (Physical Review B 82, 075208, 2010). So these values are this method's, and aren't known to be a real contact's.", "properties": {}}, "notes": ["with one cell, the barrier is that of the arrangement found, and another search could give a different one", "across this face the ordered alloy is a stack of pure planes, and each face is tried with only three of its four endings, so which parent compound's layer the contact meets, and a surplus of up to a plane, needn't be a preference", "on this polar face the barrier is rough, as the potential's slope in the semiconductor's middle is followed in a straight line to the face", "every interface is clean and at 0 K; the search lets the outer 3 to 4 Å of each crystal mix, which for a reactive metal can take up most or all of the contact, as that may be only 11 Å thick", "the search is short and can miss the lowest arrangement, and the barriers have no image lowering or band bending", "the k-mesh is shifted to leave out the zone's centre, so states at a band's very edge aren't sampled; a negative barrier means that the Fermi level lies in the band, and its size is rough", "VASP supplied the band edges' small steps from the k-mesh to the true extrema, and the spin–orbit shift", "the two mixed elements' chemical potentials differ as the energies of formation of AlN and GaN do, or as nearly as the contact allows", "in choosing the cells, any more or less N than a stoichiometric face has was priced at whichever end of the semiconductor's range of chemical potentials favours it least", "AlGaN₂ is an ordered crystal, which stands for the alloy with equal parts", "the search could add or remove outer atoms, so the element that meets the contact needn't be the one that usually ends this face"], "electron_barrier_eV": 1.44, "hole_barrier_eV": 2.75, "hse06_band_gap_eV": 4.18, "interface_energy_J_per_m2": 1.96, "interface_energy_with_no_reservoir_J_per_m2": 1.96, "values_are": "means over the cells", "cells_without_a_result": 0, "barrier_standard_error_eV": 0.27, "barrier_standard_error_is": "from the 0.27 eV by which such a contact's cells usually scatter", "chemical_potentials_against_the_elements_eV": {"Al": -2.6, "Ga": -0.65, "N": -0.65, "Ta": -1.3, "Rh": -0.43}, "cells": [{"contact_face": "(111)", "contact_strains_percent": [-0.3, -0.3], "area_angstrom2": 25.7, "formula": "Al12Ga12N24Rh18Ta6", "electron_barrier_eV": 1.44, "hole_barrier_eV": 2.75, "interface_energy_J_per_m2": 1.96, "rough_electron_barrier_at_the_opposite_face_eV": 2.52, "k_mesh": [6, 6, 1], "largest_force_eV_per_angstrom": 0.109, "relaxation_settled": true, "thickest_mixed_layer_angstrom": 0.0, "contact_atoms": 24, "contact_atoms_over_3.6_angstrom_from_the_semiconductors": 16, "structure_from_the_learned_potential": {"lattice_angstrom": [[4.718, 2.724, 0.0], [-4.718, 2.724, 0.0], [1.583, -0.904, 33.986]], "species": ["Ta", "Rh", "Rh", "Rh", "Rh", "Rh", "Rh", "Ta", "N", "Ga", "Ga", "Ga", "N", "N", "Al", "Al", "Al", "N", "N", "N", "Ga", "Ga", "Ga", "N", "N", "N", "Al", "Al", "Al", "N", "N", "N", "Ga", "Ga", "Ga", "N", "N", "N", "Al", "Al", "Al", "N", "N", "N", "Ga", "Ga", "Ga", "N", "N", "N", "Al", "Al", "Al", "N", "N", "N", "Ta", "Rh", "Rh", "Rh", "Rh", "Rh", "Rh", "Ta", "Rh", "Rh", "Rh", "Ta", "Rh", "Rh", "Rh", "Ta"], "cartesian_positions_angstrom": [[4.711, 2.73, -12.499], [0.001, 2.731, -12.609], [2.355, 4.078, -12.61], [2.346, 1.364, -12.61], [-0.796, 1.37, -10.383], [-0.796, 4.083, -10.384], [-3.144, 2.722, -10.384], [1.566, 2.723, -10.453], [1.573, 2.723, -7.344], [-1.534, 0.904, -7.979], [-0.016, 3.664, -7.981], [-3.166, 3.6, -7.982], [-1.572, 2.724, -7.279], [0.001, -0.001, -7.224], [-1.571, 2.723, -5.38], [0.002, -0.0, -5.355], [1.573, 2.723, -5.403], [-3.14, 3.638, -4.81], [-1.581, 0.906, -4.81], [0.004, 3.624, -4.81], [-3.145, 3.632, -2.846], [-1.573, 0.908, -2.846], [0.0, 3.632, -2.846], [-1.573, 2.724, -2.178], [0.0, 0.0, -2.178], [1.573, 2.724, -2.178], [-1.573, 2.724, -0.286], [0.0, 0.0, -0.286], [1.573, 2.724, -0.286], [-3.145, 3.632, 0.286], [-1.573, 0.908, 0.286], [0.0, 3.632, 0.286], [-3.145, 3.632, 2.252], [-1.573, 0.908, 2.252], [0.0, 3.632, 2.252], [-1.573, 2.724, 2.919], [0.0, 0.0, 2.919], [1.573, 2.724, 2.919], [-1.572, 2.725, 4.804], [0.001, 0.0, 4.804], [1.575, 2.725, 4.804], [-3.147, 3.633, 5.394], [-1.571, 0.909, 5.395], [0.0, 3.63, 5.395], [0.0, 3.626, 7.341], [1.566, 0.913, 7.341], [-1.566, 0.914, 7.341], [-1.585, 2.733, 8.028], [-0.001, 5.436, 8.028], [1.585, 2.732, 8.027], [1.637, 2.76, 9.899], [-0.0, 5.379, 9.9], [-1.632, 2.762, 9.9], [0.008, 3.54, 10.491], [-1.493, 0.96, 10.492], [1.489, 0.951, 10.494], [0.007, 1.816, 12.157], [2.434, 3.208, 12.524], [-0.006, 4.462, 12.524], [-2.417, 3.226, 12.525], [1.563, 1.868, 14.665], [-0.73, 0.44, 14.665], [-0.82, 3.139, 14.665], [1.575, 4.542, 14.653], [-1.566, 1.815, 16.913], [-3.926, 3.182, 16.913], [0.788, 3.178, 16.913], [-1.57, 4.543, 16.905], [0.006, 4.532, 19.143], [2.372, 3.186, 19.144], [-2.364, 3.184, 19.145], [0.003, 1.818, 19.097]]}, "structure_relaxed_in_r2scan": {"lattice_angstrom": [[4.718, 2.724, 0.0], [-4.718, 2.724, 0.0], [1.586, -0.913, 33.968]], "species": ["Ta", "Rh", "Rh", "Rh", "Rh", "Rh", "Rh", "Ta", "N", "Ga", "Ga", "Ga", "N", "N", "Al", "Al", "Al", "N", "N", "N", "Ga", "Ga", "Ga", "N", "N", "N", "Al", "Al", "Al", "N", "N", "N", "Ga", "Ga", "Ga", "N", "N", "N", "Al", "Al", "Al", "N", "N", "N", "Ga", "Ga", "Ga", "N", "N", "N", "Al", "Al", "Al", "N", "N", "N", "Ta", "Rh", "Rh", "Rh", "Rh", "Rh", "Rh", "Ta", "Rh", "Rh", "Rh", "Ta", "Rh", "Rh", "Rh", "Ta"], "cartesian_positions_angstrom": [[4.704, 2.731, -12.475], [-0.006, 2.73, -12.621], [2.352, 4.096, -12.62], [2.351, 1.36, -12.622], [-0.804, 1.376, -10.374], [-0.796, 4.085, -10.374], [-3.151, 2.729, -10.377], [1.578, 2.724, -10.503], [1.573, 2.723, -7.334], [-1.536, 0.901, -7.982], [-0.011, 3.665, -7.984], [-3.168, 3.604, -7.985], [-1.572, 2.724, -7.28], [0.0, -0.001, -7.22], [-1.573, 2.723, -5.385], [0.0, -0.0, -5.358], [1.573, 2.724, -5.406], [-3.141, 3.639, -4.806], [-1.581, 0.908, -4.806], [0.004, 3.624, -4.806], [-3.145, 3.632, -2.846], [-1.573, 0.908, -2.846], [0.0, 3.632, -2.846], [-1.573, 2.724, -2.178], [0.0, 0.0, -2.178], [1.573, 2.724, -2.178], [-1.573, 2.724, -0.286], [0.0, 0.0, -0.286], [1.573, 2.724, -0.286], [-3.145, 3.632, 0.286], [-1.573, 0.908, 0.286], [0.0, 3.632, 0.286], [-3.145, 3.632, 2.252], [-1.573, 0.908, 2.252], [0.0, 3.632, 2.252], [-1.573, 2.724, 2.919], [0.0, 0.0, 2.919], [1.573, 2.724, 2.919], [-1.573, 2.724, 4.807], [-0.0, -0.001, 4.807], [1.573, 2.724, 4.807], [-3.147, 3.632, 5.391], [-1.572, 0.909, 5.391], [0.0, 3.63, 5.391], [0.0, 3.626, 7.345], [1.568, 0.91, 7.345], [-1.568, 0.911, 7.345], [-1.581, 2.729, 8.017], [-0.001, 5.437, 8.015], [1.581, 2.728, 8.016], [1.63, 2.753, 9.903], [-0.002, 5.383, 9.901], [-1.629, 2.756, 9.903], [0.006, 3.557, 10.477], [-1.51, 0.949, 10.474], [1.503, 0.938, 10.476], [-0.001, 1.82, 12.197], [2.443, 3.22, 12.523], [-0.006, 4.449, 12.52], [-2.432, 3.227, 12.526], [1.569, 1.862, 14.663], [-0.737, 0.452, 14.657], [-0.814, 3.157, 14.669], [1.576, 4.542, 14.633], [-1.566, 1.814, 16.903], [-3.925, 3.184, 16.902], [0.789, 3.182, 16.904], [-1.567, 4.545, 16.897], [0.005, 4.538, 19.133], [2.364, 3.188, 19.136], [-2.358, 3.174, 19.133], [0.011, 1.814, 19.08]]}}], "run_times": ["structure search with the learned potential PET-MAD, 2 runs (72 to 124 atoms): 319 to 537 s each on 16 vCPUs (Intel Xeon).", "r²SCAN relaxation in our DFT code (72 atoms): 236 s on 16 vCPUs (Intel Xeon).", "r²SCAN single point in our DFT code (72 atoms): 475 s on 16 vCPUs (Intel Xeon)."]}